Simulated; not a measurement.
{"formula": "C", "space_group": "P6/mmm", "property": "one free layer's structure and bands, and the energy to peel it off the crystal", "method": {"name": "r²SCAN+rVV10", "program": "dft", "known_error": "In our tests its exfoliation energies lay within the wide scatter of measurements for three crystals and 35% under the one measurement for a fourth, and of gapless layers only graphene has been compared, whose work function it put 0.3 eV too low."}, "notes": ["The layer's values leave out spin–orbit coupling.", "The shortest contact between the crystal's layers is C–C.", "The layer was relaxed with about 14 Å of vacuum between its images, keeping its symmetry, and wasn't tested for distortions or unstable vibrations. Its cell is converged to about 0.3% by its stress, with any steps made between relaxations in fixed cells.", "The space group and the ground state are the bulk crystal's, as are the sizes of the errors in the later notes, though their warnings about the method hold for the layer too."], "caution": "Some of these results are doubtful; see the notes after them.", "structure": {"free_layer": {"layer_group_in_its_standard_setting": "p6/mmm", "cell": {"a": 2.455, "b": 2.455, "gamma": 120.0}, "columns": ["element", "x", "y", "height_Å"], "atoms": [["C", 0.3333, 0.6667, 0.0], ["C", 0.6667, 0.3333, 0.0]], "relaxed_in": "r²SCAN+rVV10"}, "bulk_crystal": {"cell": {"a": 2.455, "c": 3.548}, "sites": [["C", "2c", "1/3", "2/3", 0]], "relaxed_in": "r²SCAN+rVV10", "starting_structure": "a calculated one from the Alexandria database"}}, "values": {"exfoliation_energy_meV_per_Å2": 18.0, "exfoliation_energy_meV_per_atom": 47, "exfoliation_energy_from_a_better_stacking_meV_per_Å2": 22.4, "layer_band_gap_eV": 0.0, "layer_work_function_eV": 4.26, "layer_magnetic_order": "none", "layer_thickness_between_outermost_nuclei_Å": 0.0, "layer_strain_when_freed_percent": 0.0, "layer_spacing_in_the_crystal_Å": 3.55, "shortest_contact_between_layers_Å": 3.55}, "ground_state": {"method": "r²SCAN+rVV10", "program": "dft", "energy_above_hull_meV_per_atom": 12, "magnetic_order": "none"}, "notes_on_the_results": {"notes": ["By an estimate from runs of rigid layers, the crystal would gain 4.5 meV/Å² by sliding its layers to another stacking.", "The layer's bands touch or nearly do, so in this method any gap is under 0.05 eV.", "The remaining notes are on the crystal's structure and ground state.", "The crystal's relaxation moved far from the starting structure.", "Another structure of this formula, a measured one (COD 1200018) in space group R-3m, lies 11 meV per atom below the crystal."]}, "run_times": {"this_property": ["r²SCAN+rVV10 single point, 13 runs (2 atoms): from 4 s (169 k-points, cell with vacuum) to 22 s (9,196 k-points) on 4 vCPUs (AMD EPYC), summing to 2.5 min.", "r²SCAN+rVV10 single point, 4 runs (2 atoms, 9,196 k-points): 7 to 9 s each on 16 vCPUs (AMD EPYC), summing to 32 s.", "r²SCAN+rVV10 relaxation in a fixed cell, 2 runs (2 atoms, 484 k-points, cell with vacuum, 2 steps): 5 s each on 4 vCPUs (AMD EPYC).", "r²SCAN+rVV10 single point with band energies, 3 runs (2 atoms, 169 k-points, cell with vacuum): from 4 s (bands at 91 k-points) to 10 s (bands at 828 k-points) on 4 vCPUs (AMD EPYC), summing to 18 s.", "Together these used 21 vCPU-minutes."]}}